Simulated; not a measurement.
{"formula": "MgRu2Si2", "space_group": "P4/mbm", "property": "orbital make-up of the electronic states", "method": {"name": "r²SCAN, with Löwdin's projections of the states", "program": "our DFT code", "known_error": "In our tests on 61 crystals, our DFT code and VASP agreed within 0.05 eV on a centre and 1 point on a share nine times in ten, but another choice of orbitals often changes a share by 10 to 60% of itself, and typically moves a centre by 0.1 eV, or by 0.3 for an early metal's d and 0.7 for a metal's p."}, "notes": ["Our DFT code projects the states on free atoms' orbitals, made orthogonal by Löwdin's method, and our own script averages over energy, so counts and shares are approximate.", "A shell's centre is the mean energy of the middle 80% of its filled states, over all its element's atoms, and its marks are the means around their 10% and 90% points. Its count includes its share of the bonds, so a formally empty shell has one too.", "Energies are from the Fermi level, and states are counted down to −12 eV, or −17 for Si 3p. A shell may have gaps between its marks, so its centre is a mean and needn't be a level. Weight in a distant band can pull a mark far out, and the centre too.", "Densities of states are of both spins, and are converged to about 5%, except beside narrow peaks and in dips. Those at the Fermi level are averaged over about 0.1 eV, so beside a steep edge they take in its tail.", "The rest of the states lies in shells that aren't named, such as most elements' outer s, or in no orbital, as between the atoms. Most metals' empty p shells aren't projected on, so their neighbours' counts and shares take in part of that weight."], "structure": {"cell": {"a": 6.959, "c": 2.84}, "sites": [["Mg", "2a", 0, 0, 0], ["Ru", "4h", 0.1549, 0.6549, 0.5], ["Si", "4g", 0.3631, 0.8631, 0]], "relaxed_in": "r²SCAN", "starting_structure": "a calculated one from the Open Quantum Materials Database"}, "values": {"filled_shells": {"Ru 4d": {"electrons_per_atom": 7.7, "centre_eV": -3.01, "lower_mark_eV": -6.2, "upper_mark_eV": -0.9}, "Si 3p": {"electrons_per_atom": 2.8, "centre_eV": -4.79, "lower_mark_eV": -8.1, "upper_mark_eV": -1.8}}, "states_at_the_fermi_level_per_eV_per_atom": 0.33, "mean_states_per_eV_per_atom_in_ranges_from_the_fermi_level": {"−1.5 to 0 eV": 0.56, "−0.3 to 0 eV": 0.36, "0 to 0.3 eV": 0.3, "0 to 1.5 eV": 0.29}, "shares_at_the_fermi_level_percent": {"Ru 4d": 66, "Si 3p": 18, "the rest": 16}, "states_at_the_fermi_level_per_eV_per_atom_of_its_element": {"Ru 4d": 0.55, "Si 3p": 0.15}}, "ground_state": {"method": "r²SCAN", "program": "our DFT code", "energy_above_hull_meV_per_atom": 32, "magnetic_order": "none"}, "notes_on_the_results": {"notes": ["Within 1.5 eV of the Fermi level the density of states, per eV and atom and averaged over about 0.1 eV, is highest (0.83) at −1.45 eV. Within 1.5 eV of the Fermi level it is lowest (0.24) at +0.70 eV."]}, "run_times": {"this_property": ["Our DFT code, r²SCAN single point with density of states (10 atoms, 300 k-points, 2,300-point k-mesh for the density of states): 11 s on 16 vCPUs (AMD EPYC)."]}}